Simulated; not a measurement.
{"formula": "Ba(AsF6)2", "space_group": "P1", "property": "one free layer's structure and bands, and the energy to peel it off the crystal", "method": {"name": "r²SCAN+rVV10, with HSE06 for the gap that is marked so", "program": "dft", "known_error": "In our tests its exfoliation energies lay within the wide scatter of measurements for three crystals and 35% under the one measurement for a fourth, the gaps of 11 monolayers were on average a fifth narrower than tunnelling spectra give on a substrate (which itself narrows them), and the ionisation energies of three dichalcogenides were within 0.15 eV of the usual values on a substrate, so that with the narrow gaps their affinities came out 0.4 to 0.6 eV too large, while wide-gap BN's ionisation energy was 1.5 eV too small. Those tests were all without HSE06."}, "notes": ["Here k is in the reciprocal vectors of the layer's cell.", "The layer's values leave out spin–orbit coupling.", "The shortest contact between the crystal's layers is F–F.", "The layer was relaxed with about 14 Å of vacuum between its images, keeping its symmetry, and wasn't tested for distortions or unstable vibrations. Its cell is converged to about 0.3% by its stress, with any steps made between relaxations in fixed cells.", "The space group and the ground state are the bulk crystal's, as are the sizes of the errors in the later notes, though their warnings about the method hold for the layer too.", "The remaining notes are on the crystal's structure and ground state.", "The gap of a halide in r²SCAN+rVV10 is typically 25 to 35% too narrow, by our tests."], "caution": "Some of these results are doubtful; see the notes after them.", "structure": {"free_layer": {"layer_group_in_its_standard_setting": "c211", "cell": {"a": 4.897, "b": 5.322, "gamma": 117.39}, "columns": ["element", "x", "y", "height_Å"], "atoms": [["Ba", 0.0, 0.0, 0.0], ["As", 0.5917, 0.3927, -2.414], ["As", 0.8009, 0.3927, 2.414], ["F", 0.6867, 0.2592, -3.758], ["F", 0.5917, 0.6728, -3.22], ["F", 0.1985, 0.1837, -2.611], ["F", 0.973, 0.594, -1.903], ["F", 0.5804, 0.112, -1.375], ["F", 0.4934, 0.5142, -0.873], ["F", 0.0208, 0.5142, 0.873], ["F", 0.5316, 0.112, 1.375], ["F", 0.621, 0.594, 1.903], ["F", 0.9852, 0.1837, 2.611], ["F", 0.0811, 0.6728, 3.22], ["F", 0.5725, 0.2592, 3.758]], "relaxed_in": "r²SCAN+rVV10"}, "bulk_crystal": {"cell": {"a": 4.907, "b": 5.307, "c": 9.556, "alpha": 76.6, "beta": 74.54, "gamma": 62.52}, "sites": [["Ba", "1a", 0, 0, 0], ["As", "1a", 0.4859, 0.5433, 0.2646], ["As", "1a", 0.9002, 0.6747, 0.7371], ["F", "1a", 0.0508, 0.512, 0.9065], ["F", "1a", 0.1001, 0.8836, 0.7138], ["F", "1a", 0.0845, 0.7476, 0.2861], ["F", "1a", 0.2105, 0.407, 0.652], ["F", "1a", 0.4546, 0.4612, 0.0965], ["F", "1a", 0.4509, 0.2412, 0.3538], ["F", "1a", 0.5191, 0.8523, 0.1496], ["F", "1a", 0.5228, 0.6446, 0.4104], ["F", "1a", 0.5892, 0.9331, 0.8489], ["F", "1a", 0.6913, 0.4653, 0.7942], ["F", "1a", 0.7356, 0.8453, 0.5885], ["F", "1a", 0.8889, 0.3548, 0.2093]], "relaxed_in": "r²SCAN+rVV10", "starting_structure": "a guess, made by putting other elements into another crystal's structure, and relaxing or resizing it with learned potentials"}}, "values": {"exfoliation_energy_meV_per_Å2": 9.3, "exfoliation_energy_meV_per_atom": 14, "layer_band_gap_eV": 6.61, "layer_gap_is_direct": null, "layer_least_direct_gap_eV": 6.63, "layer_least_direct_gap_at": "Γ", "layer_band_gap_hse06_eV": 8.25, "layer_ionisation_energy_eV": 11.25, "layer_electron_affinity_eV": 4.64, "layer_magnetic_order": "none", "layer_thickness_between_outermost_nuclei_Å": 7.52, "layer_strain_when_freed_percent": {"least": -0.2, "greatest": 0.4}, "layer_spacing_in_the_crystal_Å": 9.14, "shortest_contact_between_layers_Å": 2.8}, "ground_state": {"method": "r²SCAN+rVV10", "program": "dft", "energy_above_hull_meV_per_atom": 0, "magnetic_order": "none"}, "notes_on_the_results": {"notes": ["The layer's gap comes out indirect, with its valence top at k = (0, 0.5) and its conduction bottom at Γ, but by under 0.1 eV, too little for the method to settle.", "In HSE06, by the DFT code, at the same positions and without spin–orbit coupling, the layer's gap is 8.25 eV, direct or nearly so. The crystal's gap in HSE06 is 8.06 eV."]}, "run_times": {"this_property": ["r²SCAN+rVV10 single point, 10 runs (15 atoms, 75 k-points): 8 to 12 s each on 16 vCPUs (AMD EPYC), summing to 1.8 min.", "r²SCAN+rVV10 single point, 2 runs (15 atoms, 25 k-points, cell with vacuum): 20 to 25 s each on 4 vCPUs (AMD EPYC).", "r²SCAN+rVV10 relaxation in a fixed cell, 5 runs (15 atoms, 25 k-points, cell with vacuum): from 14 s to 16 s (both of those: 5 steps) on 16 vCPUs (AMD EPYC), summing to 77 s.", "r²SCAN+rVV10 single point with band energies, 2 runs (15 atoms, 25 k-points, cell with vacuum): 12 s (bands at 19 k-points) and 25 s (bands at 56 k-points) on 16 vCPUs (AMD EPYC).", "HSE06 single point with band energies, 2 runs (15 atoms): 25 s (24 k-points, bands at 2 k-points) and 54 s (15 k-points, bands at 4 k-points, cell with vacuum) on 16 vCPUs (AMD EPYC).", "Together these used 82 vCPU-minutes."]}}